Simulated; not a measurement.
{"formula": "VRuIr6", "space_group": "P4/mmm", "property": "Mössbauer parameters", "of": {"nucleus": "193Ir"}, "method": {"name": "r²SCAN", "program": "dft", "known_error": "These runs use's own PAW data, which differ from the ground state's."}, "notes": ["Spin–orbit coupling is left out, which can move the gradients at and beside Ir. In our tests it moved some heavy elements' by next to nothing, and Bi's in Bi₂Se₃ by over half."], "values": {"sites": {"Ir1": {"isomer_shift_mm_per_s": 0.58, "quadrupole_splitting_mm_per_s": -0.43, "Vzz_1e21_V_per_m2": -2.72, "asymmetry": 0.41, "Vzz_axis": "along c"}, "Ir2": {"isomer_shift_mm_per_s": 0.55, "quadrupole_splitting_mm_per_s": 0.22, "Vzz_1e21_V_per_m2": 1.36, "asymmetry": 0.61, "Vzz_axis": "at right angles to c"}}, "mean_isomer_shift_mm_per_s": 0.56}, "structure": {"cell": {"a": 5.402, "c": 3.82}, "sites": [["V", "1a", 0, 0, 0], ["Ru", "1c", 0.5, 0.5, 0], ["Ir", "2f", 0, 0.5, 0], ["Ir", "4k", 0.2489, 0.2489, 0.5]], "relaxed_in": "r²SCAN", "starting_structure": "a calculated one from the Alexandria database"}, "ground_state": {"method": "r²SCAN", "program": "dft", "energy_above_hull_meV_per_atom": 46, "magnetic_order": "none"}, "notes_on_the_results": {"notes": ["The parameters are for atoms at rest. Velocities are for the γ ray of 73 keV. The splitting has the sign of eQVzz, for the ground level's tabulated quadrupole moment Q of +751 mb (Stone, IAEA, INDC(NDS)-0833, 2021). A site's number counts its element's sites in the structure's order.", "By Löwdin's projections in the DFT code, Ir1's d orbitals hold 7.86 electrons, and dxy + dx²−y² − (dxz + dyz)/2 − dz² is +0.02, with z along the axis of Vzz; Ir2's d orbitals hold 7.86 electrons, and dxy + dx²−y² − (dxz + dyz)/2 − dz² is 0.00, with z along the axis of Vzz. These counts move charge from anions to cations, so they compare only between sites with like neighbours, and to about 0.03 electron. A positive imbalance makes Vzz more positive, but uneven p orbitals, which aren't counted, often outweigh it.", "The isomer shift is against Ir metal, from the density at the nucleus by a straight line that is fitted to the measured shifts of 7 sites. So few sites make the known error itself unsure, and five of them are complex ions, which we calculated in salts of our own choice."]}, "run_times": {"this_property": ["r²SCAN single point with electric field gradients (8 atoms, 3,564 k-points): 84 s on 4 vCPUs (Intel Xeon).", "r²SCAN single point with electric field gradients on a coarser k-mesh as a check (8 atoms, 1,584 k-points): 2.8 min on 4 vCPUs (Intel Xeon).", "r²SCAN single point (8 atoms, 784 k-points): 23 s on 4 vCPUs (AMD EPYC).", "Together these used 18 vCPU-minutes."]}}